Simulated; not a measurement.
{"formula": "Nb2AuZn", "space_group": "P2_1/m", "property": "relaxed structure and formation energy", "method": {"name": "r²SCAN", "program": "our DFT code", "known_error": "On alloys and other crystals with few anions or none in our tests, it missed measured formation enthalpies by 0.05 eV per atom and volumes by 1.5% on average. Its competing phases and elements may have used any of our builds. Put on one zero, their energies agreed within 0.13 meV per atom in nine of ten, but about one magnetic run in fifty ended in another state."}, "notes": ["A learned potential took the relaxation's first steps, and DFT finished it. No distortion of lower symmetry was looked for, except any that an order of spins or orbitals brings, so the crystal may be unstable against one.", "The values with spin–orbit coupling rest on a further run, with no atom moved and the spins started along c. All the others leave it out. In our tests on six compounds, our DFT code and VASP differed by 0.01 eV per atom on average in the coupling's effect on the formation energy.", "The hull is built from a list of measured and predicted phases of these elements, in the same method. Most of those were relaxed by a learned potential and then loosely by DFT, which in a few left the potential's cell as it was.", "In our tests the cohesive energies of 22 transition metals missed by 0.4 eV per atom on average, and a compound carries its elements' errors in proportion.", "The states at the Fermi level are averaged over about 0.1 eV.", "A label such as Nb1 counts that element's sites, in the structure's order.", "The formation energy is relative to bcc Nb, fcc Au and hcp Zn.", "Our list of phases has no other structure of this formula, so none was compared."], "caution": "Some of these results are doubtful; see the notes after them.", "values": {"formation_energy_eV_per_atom": -0.1, "energy_above_hull_meV_per_atom": 108, "cohesive_energy_eV_per_atom": 4.54, "band_gap_eV": 0.0, "states_at_fermi_level_per_eV_per_atom": 0.82, "unenhanced_sommerfeld_coefficient_mJ_per_K2_per_mol_of_atoms": 1.92, "density_g_per_cm3": 11.13, "volume_Å3_per_atom": 16.71, "magnetic_order": "antiferromagnetic", "kind_of_order_is_decided_in_this_method": false, "net_moment_μB_per_formula_unit": 0.0, "formation_energy_with_spin_orbit_eV_per_atom": -0.12, "band_gap_with_spin_orbit_eV": 0.0, "states_at_fermi_level_with_spin_orbit_per_eV_per_atom": 0.81, "dimensions_of_bonding": 3, "is_polar": false, "nearest_neighbours_Å": {"Nb–Zn": 2.67, "Au–Zn": 2.69}, "neighbours": {"Nb1": "4 Zn (2 at 2.67, 1 at 2.72 and 1 at 2.99 Å), 6 Nb (3 at 2.79 to 2.87 and 3 at 3.41 to 3.55 Å) and 4 Au (1 at 2.88, 2 at 2.98 and 1 at 3.05 Å)", "Nb2": "4 Zn (1 at 2.67, 2 at 3.00 and 1 at 3.14 Å), 6 Nb (5 at 2.79 to 2.88 and 1 at 3.55 Å) and 4 Au (1 at 2.85, 1 at 2.88 and 2 at 3.16 Å)", "Au": "3 Zn (1 at 2.69 and 2 at 2.77 Å), 8 Nb at 2.85 to 3.16 Å and 2 Au at 3.13 Å", "Zn": "8 Nb at 2.67 to 3.14 Å and 3 Au (1 at 2.69 and 2 at 2.77 Å)"}, "shortest_distances_of_other_pairs_Å": {"Zn–Zn": 3.57}, "lowest_mixture_of_other_formulas": [{"formula": "Nb3Au2", "space_group": "I4/mmm", "share_of_atoms": 0.625, "formation_energy_eV_per_atom": -0.193, "structure_is_from": "the Materials Project"}, {"formula": "NbZn2", "space_group": "P6_3/mmc", "share_of_atoms": 0.375, "formation_energy_eV_per_atom": -0.232, "structure_is_from": "the Materials Project"}], "energy_above_that_mixture_meV_per_atom": 108}, "structure": {"cell": {"a": 5.469, "b": 4.424, "c": 5.707, "beta": 104.5}, "sites": [["Nb", "2e", 0.1341, 0.25, 0.2228], ["Nb", "2e", 0.6286, 0.25, 0.9218], ["Au", "2e", 0.6714, 0.25, 0.4295], ["Zn", "2e", 0.1276, 0.25, 0.7455]], "relaxed_in": "r²SCAN", "before_relaxation": {"source": "a calculated one from the Alexandria database", "space_group": "P2_1/m", "cell": {"a": 5.522, "b": 4.451, "c": 5.758, "beta": 104.42}, "sites": [["Nb", "2e", 0.1313, 0.25, 0.2194], ["Nb", "2e", 0.6308, 0.25, 0.9239], ["Au", "2e", 0.6676, 0.25, 0.4305], ["Zn", "2e", 0.1293, 0.25, 0.7426]]}}, "notes_on_the_results": {"notes": ["The magnetic order is undecided, since the lowest states are too close to rank with confidence. DFT often gives a metal weak moments that the real one lacks, so this one's may not be real."]}, "run_times": {"relaxation_and_ground_state": ["The learned potential PET-MAD, first guess at the structure, which DFT may not use (8 atoms): 12 s on 4 vCPUs (AMD EPYC).", "Our DFT code, r²SCAN single point, 8 runs (8 atoms): from 17 s (64 k-points, spin-polarised) to 2.8 min (240 k-points, spin-polarised, light settings) on 4 vCPUs (Intel Xeon), summing to 8.3 min.", "Our DFT code, r²SCAN single point, 9 runs: from 12 s to 59 s (both of those: 16 atoms, 120 k-points, spin-polarised, light settings) on 16 vCPUs, summing to 4.8 min.", "Our DFT code, r²SCAN relaxation (8 atoms, 288 k-points, spin-polarised, 9 steps): 1.7 min on 16 vCPUs (AMD EPYC).", "Our DFT code, r²SCAN single point with band energies (16 atoms, 336 k-points, bands at 226 k-points, spin-polarised): 59 s on 16 vCPUs (Intel Xeon).", "Our DFT code, r²SCAN single point with density of states (16 atoms, 80 k-points, 640-point k-mesh for the density of states, spin-polarised): 62 s on 16 vCPUs (Intel Xeon).", "Our DFT code, r²SCAN+SOC single point with density of states (16 atoms, 80 k-points, 640-point k-mesh for the density of states): 4.9 min on 16 vCPUs (Intel Xeon).", "Together these used 4.1 vCPU-hours."]}}